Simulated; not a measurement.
{"formula": "MoN2", "space_group": "P-6m2", "property": "band gap", "method": {"name": "HSE06, without phonons or spin–orbit coupling, but for the values that name the coupling", "program": "dft", "known_error": "In our tests on 150 semiconductors to which it gave 1 to 4 eV, HSE06 missed the measured gap by 0.3 eV on average, and was up to about 1 eV too narrow in ionic ones."}, "notes": ["In our tests on 16 gaps under 4 eV, HSE06 with the coupling was 0.2 eV narrower than measured on average, and it can be 1 eV narrower in an ionic crystal."], "caution": "The crystal's structure or ground state is in some doubt; see the notes after the results.", "structure": {"cell": {"a": 2.906, "c": 3.876}, "sites": [["Mo", "1a", 0, 0, 0], ["N", "2h", "1/3", "2/3", 0.3205]], "relaxed_in": "r²SCAN", "starting_structure": "a calculated one from the Open Quantum Materials Database"}, "values": {"band_gap_eV": 1.25, "gap_type": "indirect", "valence_top_at": "H", "conduction_bottom_at": "K", "least_direct_gap_eV": 1.77, "least_direct_gap_at": "H", "band_gap_with_spin_orbit_eV": 1.19}, "ground_state": {"method": "r²SCAN", "program": "dft", "energy_above_hull_meV_per_atom": 41, "band_gap_eV": 1.04, "magnetic_order": "none"}, "notes_on_the_results": {"notes": ["The gap with spin–orbit coupling is HSE06's, less the 0.06 eV that the coupling takes from the gap in r²SCAN on this structure.", "The remaining notes are on the crystal's structure and ground state.", "Another structure of this formula, one built by analogy in space group P6_3/mmc, lies 10 meV per atom below the crystal."]}, "run_times": {"this_property": ["HSE06 single point with band energies (3 atoms, 567 k-points, bands at 3 k-points): 19 s on 16 vCPUs (AMD EPYC).", "r²SCAN+SOC single point with band energies (3 atoms, 384 k-points, with a search for the band edges): 6 s on 4 vCPUs (AMD EPYC).", "Together these used 5.5 vCPU-minutes.", "Of these, the runs added for a study of the band edges with spin–orbit coupling used 24 vCPU-seconds."]}}